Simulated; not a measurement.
{"film": "amorphous In–Ga oxide (In:Ga = 3:1)", "defect": "a doubly ionised oxygen vacancy", "series": "Oxygen vacancies in whole cells of amorphous In–Ga–Zn oxides, from film to film", "method": "Plane-wave PAW DFT in our DFT code, at the one k-point (¼, ¼, ¼) and at the film's own fixed lattice. r²SCAN found the structures, with the middle of a smooth cutoff at 330 eV in the searches and then at 540 eV. HSE06, DD-PBE0 and HISS are single points at those structures, at 510 eV. DD-PBE0 has 1/ε∞ = 0.255 of exact exchange, by the film's calculated ε∞, and HISS is a double range-separated hybrid. An even number of electrons was relaxed without spin, and then tested for a lower magnetic state in r²SCAN, but not in the hybrids. \"HSE06, relaxed\" has each structure converged again in HSE06. The search alone was at the k-point (½, ½, ½). A site is named by the metals about its O in the perfect film. A vacancy's site is the O's place that is left over when all O are matched to those by the least movement. The vacancy was relaxed at every O, and again with each near O halfway into it. Further starts came from a learned potential, which relaxed nine hard shakes at every O, and annealed the 16 lowest sites for 16 ps at up to 900 K. The neutral vacancy was relaxed at every O and about the lowest ionised forms, with metals drawn together, but had no anneal of its own, which may raise the level. A neutral form counts only if it keeps its electrons, though one that gives them to the conduction band may lie lower. A minimum or a hop wasn't kept if its atoms that move over 0.5 Å (16 or more, for a neutral form) form a chain across the cell, and so join their own images. A glass can relax for good when it's disturbed. So at low or limiting minima the defect was undone and the film relaxed, and any gain of over 0.05 eV was added back there, and at each minimum that is nearer to that film than to the first. That test can miss a gain, so a low site may still owe some of its depth to one. It can also find a gain that a form hadn't taken, which puts that form too high. A vacancy's O was put back in its own place and in other holes, 24 of them for the lowest sites. A minimum's chain across the cell was counted from the first film. But once the search had ended, up to two refused minima of charge +2 were tested further, if they lay over 0.05 eV under the lowest and had no chain as counted from a film that had relaxed for good. Each was kept if it stayed that low after more tests for a gain, and also after allowing for its change against plain vacancies in a cell four times as large. A gain that those tests found was also added back at any kept minimum that is nearer to its film than to every earlier one. The table's energies are r²SCAN single points at 540 eV on the search's structures. An O's lowest minimum may also be one that the search for hops came upon, and the low sites were searched hardest. The cell's lowest were relaxed again at 540 eV. A linear fit of ours, of the hybrids' energies to interatomic distances, then picked any further minima of charge +2 that a hybrid might put under the lowest, and up to three of those were converged too. One was passed over if it lay in another relaxed film, or if its own or a neighbour's undoing showed a gain in r²SCAN, or by that fit one of over half its depth in a hybrid. No value is the fit's. A formation energy has the Fermi level at the same method's conduction edge, with the atoms at rest, counts O from ½O₂ and H from ½H₂, and has Kumagai and Oba's correction for a charge's images, as the mean over the cell's converged structures at that charge. The level is the Fermi level at which the lowest forms that were found at the two charges tie, wherever they lie in the cell. It's counted from that edge, so one in the gap is negative. Lengths, charges and harmonic wavenumbers are r²SCAN's. In, Ga and Zn count as bonded to O within 2.65, 2.35 and 2.5 Å, and to H within 2.45, 2.2 and 2.25. A bond to O is broken or made if it passes that by 0.15 Å on both sides.", "film's_making": "The film is modelled by 8 cubic, periodic and stoichiometric cells of 180 atoms, with no surface and no hydrogen of their own. A learned potential cooled each from a melt, at 10 K/ps from 1,900 to 700 K, at no pressure. r²SCAN relaxed the cells to zero pressure, though a cube keeps a shear stress of about 1 GPa, and aged them: it put a vacancy (neutral, and +2) or a proton at each O, or a hydride beside each metal atom, relaxed, undid that and relaxed again, and kept any form that was over 0.04 eV lower with no O–O or metal–metal bond. A wider search can still find lower ones. A sputtered or ALD film isn't made so, and its structure may differ.", "known_errors": "In six cells of different compositions, r²SCAN's search for the ionised vacancy went on with more starts at every O, about 65% more hops and a longer anneal at 1,000 K, which lowered the lowest site in two, by 0.05 and 0.15 eV (2 and 10% of the long-range barrier). None of those cells was of lowered density. A minimum that is nearer to several relaxed films than to the first takes the greatest of their gains, which may be too much. At the search's own sites every method takes r²SCAN's gain, which the lowest has in about a third of the cells. Some of a site's depth in a hybrid may be a gain of the film's that r²SCAN lacks. The remaining tests were of defects at single sites in such films. Forms in five compositions were relaxed again in cells eight times as large, in r²SCAN at the lower cutoff and with no new search. Some bare vacancies then gave their electrons to the band, and fell by 0.4 to 1.5 eV (30% of r²SCAN's gap or more), so the small cell can hold forms that a film wouldn't. They were all three neutral ones whose filled level lay within 0.3 eV of the conduction edge, three of 13 from there to 0.7, and seven of nine at +1 within 0.6, but none of 13 deeper forms. With electrons kept at the defect, 39 levels moved by 0.05 eV (root mean square; 4% of that gap), and 81 formation energies by 0.06, but 20 others, in which more than five atoms move over 0.5 Å, by 0.18 (15%). At the same structures, 16 r²SCAN levels differed in VASP by 0.04 eV, and 40 formation energies by 0.07 (root mean squares; 3 and 5% of the gap). From each method's conduction edge, 29 levels lay on average 0.57 eV higher in r²SCAN than in the RPA with G₀W₀'s edge, and 0.40 higher in HSE06 (19 and 14% of G₀W₀'s gap). DD-PBE0's and HISS's differed from the RPA's by 2 and 5% of it (root mean squares), though their gaps are 17% wider.", "lab_check": "We found no measured thermodynamic level or formation energy of this defect in an amorphous film, so those and their trends with composition are unchecked. In crystalline ZnO, each method makes the vacancy deep, with no stable +1 charge, as is observed. Its filled level's depth there was 32% (1.0 eV) less than its absorption peak's energy in HSE06, which misses our bar of 0.8 eV, and 9 to 11% less in DD-PBE0 and HISS. With no bar set, 53 neutral vacancies' filled levels in amorphous InGaZnO₄ were compared with the mean optical depths of states in two sorts of transistor, which were put down to vacancies only by comparison with DFT. On average HSE06's were 17 and 31% too shallow, DD-PBE0's 36 and 13% too deep, and HISS's within 15%. HSE06's gap of amorphous InGaZnO₄ is 21% under measured ones, and DD-PBE0's and HISS's are 8 to 9% over.", "cell": {"name": "cell 5", "atoms": "In54 Ga18 O108", "side_Å": 13.21, "film's_density_g/cm³": 6.51, "defects_per_cm³": "4e+20"}, "table_in_r²SCAN": {"columns": "the O that was taken out and its metals; after a plain relaxation, the O whose place is vacant, the furthest move of an atom in Å and the energy; and the energy of the lowest minimum that was found with the first O's place vacant. Energies are in eV, over the table's lowest.", "rows": ["72 In3Ga 96 1.5 1.67 1.28", "73 In3Ga 73 0.9 1.23 0.99", "74 In2Ga 132 1.6 1.49 2.00", "75 In4 75 0.6 2.17 2.17", "76 In3Ga 76 1.4 1.53 1.28", "77 InGa2 77 1.6 0.66 0.66", "78 In3Ga 78 1.0 1.69 1.29", "79 In3Ga 135 2.1 1.88 2.86", "80 In3Ga 80 0.5 1.81 1.81", "81 In3Ga 81 0.8 2.16 1.66", "82 In3Ga 82 0.8 2.46 2.46", "83 InGa2 83 1.5 2.32 2.32", "84 In2Ga 84 1.0 2.58 2.58", "85 In3 85 0.3 2.04 2.03", "86 In2Ga 86 1.4 0.89 0.84", "87 In3 87 0.9 1.56 1.56", "88 In4 88 0.5 2.30 2.30", "89 In4 89 0.6 3.18 3.03", "90 In4 90 1.3 0.00 0.00", "91 In3Ga 91 0.7 1.11 0.98", "92 In3 92 1.0 2.18 1.38", "93 In3Ga 168 1.9 0.86 1.45", "94 In3Ga 94 0.9 2.75 2.31", "95 In3Ga 95 1.0 3.15 3.15", "96 In2Ga2 96 0.8 1.58 0.93", "97 In4 97 0.8 2.87 2.85", "98 In2Ga 98 0.9 2.35 2.31", "99 InGa2 99 1.0 1.74 1.58", "100 In4 100 0.5 1.63 1.59", "101 In2Ga2 101 0.7 3.38 3.38", "102 In2Ga2 102 0.8 1.50 1.50", "103 In3Ga 103 0.8 3.00 3.00", "104 In5 104 0.6 2.17 2.00", "105 In3 105 0.9 1.76 1.76", "106 In3Ga 106 1.1 3.31 3.31", "107 In4 107 1.6 2.32 2.29", "108 In3Ga 161 2.3 0.46 none", "109 In4 109 0.8 1.76 1.76", "110 In2Ga 110 0.8 2.84 2.84", "111 In4 111 0.8 1.52 0.93", "112 In3 112 0.7 1.93 1.93", "114 In2Ga 166 1.8 0.53 none", "115 In2Ga 115 0.9 2.83 2.83", "117 In4 117 0.4 2.28 2.28", "118 In3 118 0.6 0.85 0.75", "119 In2Ga 119 0.9 2.08 2.08", "120 In2Ga 120 1.0 2.40 2.40", "121 In4 177 2.6 1.29 none", "122 InGa2 122 1.0 1.81 0.69", "123 In4 123 0.4 1.91 1.91", "124 InGa2 124 0.6 2.33 1.99", "125 In4 125 0.6 1.88 1.88", "126 In2Ga 126 0.7 2.91 2.91", "127 In3Ga 127 1.2 3.26 3.26", "128 In3Ga 128 0.4 2.22 2.22", "129 In2Ga 129 0.9 2.21 2.21", "131 In4 154 2.4 1.75 none", "132 InGa2 132 1.2 1.49 1.49", "133 In4 133 1.2 1.83 1.83", "134 InGa2 134 0.8 3.70 2.46", "135 In4 135 1.3 1.88 1.88", "136 In3Ga 96 2.0 1.58 2.67", "137 In3Ga 167 1.6 2.08 none", "138 In3 138 0.5 1.02 0.90", "139 In4 90 3.0 0.00 0.76", "140 In4 140 1.1 2.62 1.83", "141 In3Ga 141 0.9 2.45 1.62", "142 In3Ga 142 0.6 0.83 0.82", "143 In3Ga 166 2.0 0.86 1.24", "144 In4 144 1.2 1.55 0.95", "145 In3 90 2.2 0.00 none", "146 In2Ga2 146 1.4 1.45 1.45", "147 In3Ga 147 0.6 0.80 0.68", "148 In3Ga 148 0.7 1.78 1.77", "149 In4 149 0.7 2.55 2.55", "150 In4 78 1.7 2.06 2.70", "151 In3Ga 151 0.5 2.83 2.66", "152 In4 152 1.5 2.57 2.57", "153 InGa2 153 1.3 2.68 2.68", "154 In4 154 0.5 1.75 1.19", "155 In3Ga 155 0.5 2.63 2.63", "156 In3 138 2.5 1.02 1.76", "157 In3 90 2.5 0.00 none", "158 In2Ga 158 0.9 1.98 1.98", "159 In4 159 0.4 1.67 1.67", "160 In3Ga 142 2.3 0.83 none", "161 InGa3 161 1.1 0.44 0.22", "162 In3Ga 162 0.6 2.39 1.73", "163 In2Ga 163 1.0 1.01 0.73", "164 In4 164 1.3 1.55 1.55", "165 In3Ga 165 1.5 0.73 0.73", "166 In2Ga 166 1.0 0.98 0.53", "167 In2Ga 166 2.0 0.98 1.22", "168 In3 168 0.8 0.86 0.62", "169 In4 169 0.9 2.26 2.26", "170 In4 170 1.1 2.38 2.38", "171 InGa2 171 1.4 0.93 0.04", "172 In3 172 1.5 1.08 1.08", "173 In2Ga 173 0.8 1.07 0.42", "175 In2Ga 175 0.3 1.70 1.70", "176 In3 90 2.9 0.00 1.64", "177 In3Ga 177 0.6 1.29 0.85", "178 In3Ga 178 0.6 2.34 2.16", "179 In2Ga 179 1.0 0.91 0.85"], "after_a_plain_relaxation": {"mean_eV": 1.76, "standard_deviation_eV": 0.81, "mean_by_metals_eV": {"In3": "1.10 at 13 sites", "In2Ga": "1.73 at 19 sites", "In3Ga": "1.86 at 33 sites", "In4": "1.91 at 27 sites", "In2Ga2": "1.92 at 5 sites", "InGa2": "1.96 at 9 sites"}}}, "cell's_gap_eV": {"r²SCAN": 1.24, "HSE06": 2.21, "DD-PBE0": 2.95, "HISS": 3.14, "HSE06, relaxed": 2.24}, "lowest_at_charge_+2": [{"site": "O 90 (In4)", "its_metals_in_the_perfect_film_(and_how_many_O_each_has)": "In at 2.11 Å (6 O), In at 2.15 Å (6 O), In at 2.17 Å (6 O), In at 2.31 Å (7 O)", "film's_change": {"furthest_move": "O by 1.27 Å", "move_over_0.5_Å": "2 O", "bonds_broken": "1 In–O", "bonds_made": "1 In–O"}, "atoms_within_3.5_Å_xyz": "O -1.92 0.57 -0.20; In -0.98 -0.84 -1.77; O 0.59 0.47 -2.06; In -0.67 2.02 0.74; In 0.92 -0.56 2.03; O 1.33 1.79 0.65; O 2.23 -0.95 0.55; In 2.33 0.64 -0.84; O -0.65 0.83 2.53; O 0.07 -2.63 -1.09; O -0.71 -2.05 2.07; O -2.56 -1.88 -0.81; In 2.12 -2.67 -0.58", "formation_energy_eV": {"r²SCAN": 1.0}, "notes": ["Here or in a minimum beside it the film itself has relaxed for good, for which 0.10 eV, from the search, was added to every method's energy."]}, {"site": "O 171 (InGa2)", "its_metals_in_the_perfect_film_(and_how_many_O_each_has)": "Ga at 1.81 Å (4 O), Ga at 1.87 Å (5 O), In at 2.20 Å (6 O)", "film's_change": {"furthest_move": "O by 2.05 Å", "move_over_0.5_Å": "12 O and 1 In", "bonds_broken": "10 In–O", "bonds_made": "12 In–O and 2 Ga–O"}, "formation_energy_eV": {"r²SCAN": 1.04}, "notes": ["Here or in a minimum beside it the film itself has relaxed for good, for which 0.19 eV, from the search, was added to every method's energy."]}], "lowest_at_charge_0,_from_235_starts": [{"site": "O 145 (In3)", "trapped_electrons": {"of_the_highest_filled_level": "In with 3 O has 26% (and gains 0.73 e), In with 5 O has 10% (and gains 0.28 e)", "closest_of_those_metals": "In–In at 2.88 Å, against 3.13 in the perfect film"}, "film's_change": {"furthest_move": "O by 0.47 Å"}, "formation_energy_eV": {"r²SCAN": 2.48, "HSE06": 2.26, "DD-PBE0": 2.29, "HISS": 2.67, "HSE06, relaxed": 2.26}, "notes": ["Here, in r²SCAN, the highest filled level lies over the conduction edge or within 0.3 eV of it, so in a larger cell the band may take its electrons."]}, {"site": "O 105 (In3)", "trapped_electrons": {"of_the_highest_filled_level": "In with 4 O has 27% (and gains 0.73 e), In with 5 O has 14% (and gains 0.38 e)", "closest_of_those_metals": "In–In at 2.93 Å, against 3.50 in the perfect film"}, "film's_change": {"furthest_move": "In by 0.66 Å", "move_over_0.5_Å": "1 In", "bonds_made": "1 In–O"}, "formation_energy_eV": {"r²SCAN": 2.72, "HSE06": 2.55, "DD-PBE0": 2.57, "HISS": 2.98, "HSE06, relaxed": 2.55}}, {"site": "O 113 (In2Ga)", "trapped_electrons": {"of_the_highest_filled_level": "In with 3 O has 23% (and gains 0.70 e), In with 4 O has 13% (and gains 0.40 e)", "closest_of_those_metals": "In–In at 2.95 Å, against 3.73 in the perfect film"}, "film's_change": {"furthest_move": "In by 0.53 Å", "move_over_0.5_Å": "1 In and 1 O", "bonds_broken": "1 In–O"}, "atoms_within_3.5_Å_xyz": "In -1.50 -0.44 -0.62; In 0.84 1.36 -0.74; O -0.10 -2.18 -0.48; Ga 1.10 -1.75 0.92; O 2.02 -0.24 1.50; O 0.13 2.20 1.81; O -2.76 1.03 0.34; Ga -1.69 1.90 1.68; O -0.14 -2.20 2.31; O -2.66 -1.91 0.40; O -1.68 -0.90 -2.69; O 0.68 1.39 -2.98; O 2.99 1.24 -0.94; O -1.98 0.28 2.72; O 2.56 -2.18 -0.59", "formation_energy_eV": {"r²SCAN": 2.82, "HSE06": 2.63, "DD-PBE0": 2.65, "HISS": 3.05, "HSE06, relaxed": 2.62}}], "level_(+2/0)_from_the_conduction_edge_eV": {"r²SCAN": 0.74, "HSE06": 0.69, "DD-PBE0": 0.37, "HISS": 0.48, "HSE06, relaxed": 0.66}, "methods_agree_on_its_sign": true, "notes": ["The defect was undone at 51 minima of charge +2, and gains of up to 0.19 eV were added back at 46 of all 436."], "run_times": ["rough r²SCAN relaxations of a search, in our DFT code, 130 runs (179 atoms): 181 to 2,397 s each on 4 vCPUs (AMD EPYC, Intel Xeon).", "relaxations with a learned potential, and not DFT, 2 runs (179 atoms): 81 to 107 s each on one shared H100.", "anneals by molecular dynamics, and relaxations with a learned potential, and not DFT, 2 runs (179 atoms): 328 to 356 s each on one shared H100.", "r²SCAN single points at the search's sites, with the search for lower states, in our DFT code, 7 runs (179 atoms): 21 to 116 s each on one H100.", "r²SCAN relaxation and single point, in our DFT code, 10 runs (179 atoms): 255 to 1,125 s each on 8 vCPUs (AMD EPYC, Intel Xeon).", "single points in HSE06, DD-PBE0, HISS, with the search for lower states, in our DFT code, 20 runs (179 atoms): 39 to 67 s each on one H100.", "HSE06 relaxation and single point, in our DFT code, 10 runs (179 atoms): 23 to 32 s each on one H100.", "r²SCAN relaxation and single point, in our DFT code (180 atoms): 12 s on one H200.", "single points in HSE06, DD-PBE0, HISS, with the search for lower states, in our DFT code (180 atoms): 44 s on one H200.", "HSE06 relaxation and single point, in our DFT code (180 atoms): 26 s on one H200.", "rough r²SCAN relaxations of a search, in our DFT code (180 atoms): 80 s on 8 vCPUs (AMD EPYC).", "single points in r²SCAN, HSE06, DD-PBE0, HISS, with the search for lower states, in our DFT code (180 atoms): 145 s on one H200.", "single points in HSE06, with the search for lower states, in our DFT code (180 atoms): 40 s on one H200.", "the whole cell's rough r²SCAN force constants, by finite differences, in our DFT code, 17 runs (179 atoms): 138 to 195 s each on one H100.", "r²SCAN saddle search and single point, in our DFT code, 10 runs (179 atoms): 235 to 395 s each on 8 vCPUs (AMD EPYC, Intel Xeon).", "HSE06 saddle search and single point, in our DFT code, 10 runs (179 atoms): 32 to 59 s each on one H100.", "the molecule O₂ in each method, in our DFT code (2 atoms): 43 s on one H200."]}